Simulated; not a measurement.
{"formula": "YWN3", "space_group": "C2/m", "property": "refractive index and optical absorption", "method": {"name": "r²SCAN by independent particles, moved to HSE06's gap, without excitons, local fields, phonons or spin–orbit coupling", "program": "dft", "known_error": "In our tests on 54 crystals with direct gaps over 1.2 eV, it missed the refractive index measured below the gap by 3% on average, while Abbe numbers were about a quarter too high, and absorption near the edge was often only half the measured."}, "notes": ["If p, d or f levels of W form a band edge, spin–orbit coupling mixes them, which can brighten a weak or forbidden transition, though not one that parity forbids, and can shrink the spread between polarisations.", "The onsets share the error of HSE06's gap. In our tests on 150 semiconductors to which it gave 1 to 4 eV, HSE06 missed the measured gap by 0.3 eV on average, and was up to about 1 eV too narrow in ionic ones.", "Coordinates of k are in the reciprocal axes of the conventional cell."], "caution": "Some of these results are doubtful; see the notes after them.", "values": {"refractive_index_at_long_wavelengths": 2.76, "electronic_permittivity": 7.61, "refractive_index_at_589_nm": 3.05, "refractive_index_at_589_nm_by_polarisation": {"at 27° from a": 2.63, "along b": 3.2, "at 24° from c": 3.27}, "birefringence_at_long_wavelengths": 0.5, "birefringence_at_589_nm": 0.634, "abbe_number": null, "onset_of_direct_absorption_at_1_per_μm_eV": 1.68, "onset_above_band_gap_eV": 0.28, "onset_of_direct_absorption_at_10_per_μm_eV": 2.7, "direct_absorption_at_589_nm_per_μm": 3.7, "efficiency_of_an_ideal_solar_cell_0.5_μm_thick_by_direct_absorption_percent": 23.3}, "structure": {"cell": {"a": 13.776, "b": 3.535, "c": 5.928, "beta": 93.2}, "sites": [["Y", "4i", 0.1424, 0, 0.3755], ["W", "4i", 0.418, 0, 0.1855], ["N", "4i", 0.0349, 0, 0.72], ["N", "4i", 0.3123, 0, 0.3588], ["N", "4i", 0.3843, 0, 0.887]], "relaxed_in": "r²SCAN", "starting_structure": "a calculated one from the Alexandria database"}, "ground_state": {"method": "r²SCAN", "program": "dft", "energy_above_hull_meV_per_atom": 75, "magnetic_order": "none"}, "notes_on_the_results": {"notes": ["Every transition is moved up by 0.53 eV, which makes the least direct gap 1.58 eV, as in HSE06. The band gap in HSE06 is 1.40 eV, and without phonons nothing is absorbed between the two.", "The transition across r²SCAN's least direct gap, at a point near k = (0.06, 0.48, −0.02), is weak: its Kane energy 2|p|²/m is 0.07 eV, as a mean over polarisations. The first transition at that point whose mean Kane energy is 1 eV or more lies 1.68 eV higher.", "Some polarisation reaches 1 per μm at 1.60 eV, and at 2.39 eV all of them do, a spread of 0.79 eV. The first polarisation lies nearly perpendicular to the ab plane and the last at 3° from a, 84° apart.", "Up to 9 eV, the mean ε₂, smoothed by 0.1 eV, has peaks of 7.1 at 4.6 eV, 6.9 at 5.4 eV and 7.5 at 6.8 eV.", "Light of 589 nm lies above the direct gap, so the index there is the real part of a complex one, which we haven't tested and which can change fast with the wavelength. The mean index rises by 0.1353 from 656 to 486 nm, for an Abbe number of 15.1, which doesn't count, since the crystal absorbs at or near those wavelengths.", "Sunlight (AM1.5G) offers 32.8 mA/cm² above the band gap of 1.40 eV, of which a film 500 nm thick on a mirror, with no reflection at its front, absorbs 23.1 by direct transitions. With only the radiative loss of a perfect absorber with that gap, a film's efficiency would be 23.3%.", "The remaining notes are on the crystal's structure and ground state.", "The crystal lies 75 meV per atom above another structure of this formula, one from our own calculations in space group Pnma.", "At its size, the gap in r²SCAN is typically 20 to 40% too narrow, by our tests, and can be under half the real one."]}, "run_times": {"this_property": ["HSE06 single point with band energies (10 atoms, 135 k-points, bands at 10 k-points): 30 s on 16 vCPUs (Intel Xeon).", "r²SCAN single point with independent-particle optics (10 atoms, 240 k-points, 120-point k-mesh for the optics, 92 bands, k·p interpolation between the k-points): 37 s on 4 vCPUs (AMD EPYC).", "r²SCAN single point with independent-particle optics (10 atoms, 240 k-points, 1 k-point for the optics, 34 empty bands): 16 s on 4 vCPUs (AMD EPYC).", "Together these used 12 vCPU-minutes."]}}